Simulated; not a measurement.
{"formula": "Pb15TiO17", "space_group": "Pmm2", "property": "vacancy", "of": {"defect": "O vacancy", "site": ["O", "2g", 0, 0.1895, 0.7782], "charge": 0}, "method": {"name": "r²SCAN+rVV10 supercell, relaxed in a fixed cell", "program": "dft", "known_error": "In 25 pure metals the vacancy's energy was 0.3 eV from the measured one on average and up to 1.1 eV off, and O's in twelve oxides 0.8 eV and up to 1.9; no alloy or metallic compound was checked, and of magnetic compounds only two oxides, whose O vacancies were 0.3 and 0.9 eV too high."}, "notes": ["It is in a supercell of 132 atoms that repeats every 9.1 Å.", "In the compound the chemical potential of O is at most its element's, and wherever it is lower, the vacancy costs less by as much.", "Only the neutral defect was calculated, though in a crystal with a gap a charged one may cost less.", "An element's sites are numbered in the order in which the structure lists them.", "The values leave out spin–orbit coupling.", "The remaining notes are on the crystal's structure and ground state.", "The gap in r²SCAN+rVV10 is typically 20 to 30% too narrow, by our tests."], "values": {"formation_energy_with_its_atom_put_in_its_element_eV": 3.77, "the_same_with_no_atom_moved_eV": 3.84, "element_as": "O₂ molecules", "change_of_net_moment_muB": 0.0}, "structure": {"cell": {"a": 3.824, "b": 32.884, "c": 4.895}, "sites": [["Pb", "1a", 0, 0, 0], ["Pb", "2g", 0, 0.1264, 0], ["Pb", "2g", 0, 0.2527, 1], ["Pb", "2g", 0, 0.3792, 0.9961], ["Pb", "2h", 0.5, 0.0632, 0.5201], ["Pb", "2h", 0.5, 0.1896, 0.5202], ["Pb", "2h", 0.5, 0.3159, 0.52], ["Pb", "2h", 0.5, 0.4425, 0.4988], ["Ti", "1b", 0, 0.5, 0.9132], ["O", "1b", 0, 0.5, 0.2666], ["O", "1c", 0.5, 0, 0.7419], ["O", "1d", 0.5, 0.5, 0.7923], ["O", "2g", 0, 0.0632, 0.7782], ["O", "2g", 0, 0.1895, 0.7782], ["O", "2g", 0, 0.3159, 0.7779], ["O", "2g", 0, 0.444, 0.7815], ["O", "2h", 0.5, 0.1264, 0.742], ["O", "2h", 0.5, 0.2528, 0.742], ["O", "2h", 0.5, 0.379, 0.74]], "relaxed_in": "r²SCAN+rVV10", "starting_structure": "a calculated one from the Materials Project"}, "ground_state": {"method": "r²SCAN+rVV10", "program": "dft", "energy_above_hull_meV_per_atom": 5, "magnetic_order": "none"}, "notes_on_the_results": {"notes": ["Of the sites that DFT relaxed, the cheapest is O5.", "Relaxing moves the nearest atoms: 4 Pb by 0.01 to 0.11 Å inwards.", "The crystal's gap in r²SCAN+rVV10 is 1.53 eV, and the vacancy leaves 2.0 electrons in it, about 0.8 eV above the valence band (from 0.6 to 1.0 eV in this cell).", "A learned potential (PET-OMat) gave DFT its first guesses, and found no other low minimum by pushing the atoms around this vacancy. Also relaxed: O4, at the same energy (its largest move is Pb's 0.12 Å and its highest filled level lies about 0.8 eV above the valence band); O2, at the same energy (its largest move is Pb's 0.11 Å and its highest filled level lies about 0.8 eV above the valence band); O8, at the same energy (its largest move is Pb's 0.11 Å and its highest filled level lies about 0.8 eV above the valence band); O6, 0.01 eV higher; O9, 0.01 eV higher; O10, 0.02 eV higher; O7, 0.78 eV higher; O3 from the undistorted crystal, 1.22 eV higher; O3 from a pushed guess, 1.44 eV higher; O3 from its first guess, 1.50 eV higher. A further site was relaxed only with that potential, which puts O1 higher, though it can misrank them."]}, "run_times": {"this_property": ["The learned potential PET-OMat, relaxations of a supercell with a vacancy (131 atoms, 10 defect positions): 11 min on 16 vCPUs (AMD EPYC).", "r²SCAN+rVV10 relaxation in a fixed cell, 13 runs (4 k-points): from 74 s (131 atoms, 8 steps) to 5.1 min (131 atoms, 10 steps) on 16 vCPUs (Intel Xeon), summing to 32 min.", "r²SCAN+rVV10 single point, 41 runs: from 28 s (33 atoms, 36 k-points) to 3.0 min (131 atoms, 9 k-points) on 16 vCPUs, summing to 60 min.", "r²SCAN+rVV10 single point (33 atoms, 16 k-points): 36 s on 4 vCPUs (Intel Xeon).", "Together these used 28 vCPU-hours.", "Its runs, timed or not, include those on the perfect crystal, but not any shared ones behind its element's energy."]}}